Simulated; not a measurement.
{"formula": "Mg2IrAu", "space_group": "I4/mmm", "property": "Mössbauer parameters", "of": {"nucleus": "193Ir"}, "method": {"name": "r²SCAN", "program": "dft", "known_error": "These runs use's own PAW data, which differ from the ground state's."}, "notes": ["Spin–orbit coupling is left out, which can move the gradients at and beside Ir and Au. In our tests it moved some heavy elements' by next to nothing, and Bi's in Bi₂Se₃ by over half."], "structure": {"cell": {"a": 4.236, "c": 7.05}, "sites": [["Mg", "4d", 0, 0.5, 0.25], ["Ir", "2a", 0, 0, 0], ["Au", "2b", 0, 0, 0.5]], "relaxed_in": "r²SCAN", "starting_structure": "a calculated one from the Alexandria database"}, "values": {"sites": {"Ir": {"isomer_shift_mm_per_s": -0.09, "quadrupole_splitting_mm_per_s": 2.72, "Vzz_1e21_V_per_m2": 17.7, "asymmetry": 0, "Vzz_axis": "along c"}}}, "ground_state": {"method": "r²SCAN", "program": "dft", "energy_above_hull_meV_per_atom": 36, "magnetic_order": "none"}, "notes_on_the_results": {"notes": ["The parameters are for atoms at rest. Velocities are for the γ ray of 73 keV. The splitting has the sign of eQVzz, for the ground level's tabulated quadrupole moment Q of +751 mb (Stone, IAEA, INDC(NDS)-0833, 2021).", "By Löwdin's projections in the DFT code, Ir's d orbitals hold 8.72 electrons, and dxy + dx²−y² − (dxz + dyz)/2 − dz² is −0.06, with z along the axis of Vzz. These counts move charge from anions to cations, so they compare only between sites with like neighbours, and to about 0.03 electron. A positive imbalance makes Vzz more positive, but uneven p orbitals, which aren't counted, often outweigh it.", "The isomer shift is against Ir metal, from the density at the nucleus by a straight line that is fitted to the measured shifts of 7 sites. So few sites make the known error itself unsure, and five of them are complex ions, which we calculated in salts of our own choice.", "The remaining notes are on the crystal's structure and ground state.", "The crystal lies 36 meV per atom above another structure of this formula, one from Alexandria in space group P4/mmm."]}, "run_times": {"this_property": ["r²SCAN single point with electric field gradients (4 atoms, 16,000 k-points): 2.7 min on 4 vCPUs (Intel Xeon).", "r²SCAN single point with electric field gradients on a coarser k-mesh as a check (4 atoms, 19×19×19 k-mesh): 33 s on 4 vCPUs (Intel Xeon).", "r²SCAN single point (4 atoms, 3,456 k-points): 22 s on 4 vCPUs (Intel Xeon).", "Together these used 15 vCPU-minutes."]}}